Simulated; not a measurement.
{"material": "A free film of polar orthorhombic (Pca2₁) HfO2 with (100) faces, 6 layers of cations thick, at its crystal's own lattice, with 2 × (NH3 taken up) on each face of the cell", "series": ["A free film of polar orthorhombic (Pca2₁) HfO2 with (100) faces, 6 layers of cations thick, at its crystal's own lattice, with both faces ended alike. What changes is the ending.", "A free film of HfO2 with faces that come from the fluorite cube's {100}, 6 layers of cations thick, at its crystal's own lattice, with 2 × (NH3 taken up) on each face of the cell. What changes is the phase and its face.", "A free film of polar orthorhombic (Pca2₁) HfO2 with (100) faces, 6 layers of cations thick, at its crystal's own lattice, with n × (NH3 taken up) on each face of the cell. What changes is the number n.", "A free film of a compound in the phase polar orthorhombic (Pca2₁) with (100) faces, 6 layers of cations thick, at its crystal's own lattice, with 2 × (NH3 taken up) on each face of the cell. What changes is the compound."], "method": "Plane-wave PAW DFT in VASP 6.6.1, with static nuclei and a 600 eV cutoff, on a neutral periodic film of Hf12O24H12N4 with 14 Å of vacuum and a dipole correction. It was cut from the crystal's r²SCAN+rVV10 structure (indexed on a cell of 5.225, 5.015 and 5.038 Å at 90.0°, 90.0° and 90.0°), with a face of 5.015 × 5.038 Å at 90.0°. Energies are on a 2×2 k-mesh that is shifted off Γ. Levels are on a 2×2 one with Γ, which can miss a band's edge, and so are HSE06's energies, as differences from r²SCAN+rVV10's. One-shot HSE06 is HSE06's energy and levels on r²SCAN+rVV10's orbitals, without self-consistency. There is no vibrational energy, substrate or electrode. The learned potential PET-MAD, with an electrostatic term of ours, relaxed 603 arrangements of a face on 1 cut of the crystal, with the inside held, and then 43 whole films. It also relaxed 2 starts made from the forms that like films take at another thickness or strain, in a smaller cell or in a like compound. This film comes from such a start. With steps from PET-MAD, r²SCAN+rVV10 relaxed 4 structures, and this is the lowest that keeps the phase. The others ended +0.00, +0.01 and -0.22 eV from it. No larger cell was searched, and no other phase unless this film or a like one fell into it. Every atom was free, with no symmetry. The other functionals' values are single points on that structure and on its crystal's. By our own marks, a film keeps its phase if at most a twentieth of its middle layers' bonds break, as few are new, and as vectors they lie within 0.35 Å of the crystal's on average. A bond that moves by over 1.2 Å counts as broken.", "known_errors": ["r²SCAN+rVV10's adsorption energies of water, with no vibrations, against 10 heats measured on oxides' powders: 39% off on average (our mark is 25%), and 10 are too large in size; the changes between them are 59% off (mark 50%), and 26 of 33 go the right way. This missed our marks.", "r²SCAN+rVV10's adsorption energies of water and ammonia, with no vibrations, against 6 from thermal desorption off single faces of TiO2 and MgO: 24% off on average (our mark is 25%), and 5 are too large in size; the changes between them are 40% off (mark 50%), and 6 of 6 go the right way. This met our marks.", "r²SCAN+rVV10's surface energies with water, against 7 measured on powders: 62% off on average (our mark is 25%), and 0 are too large in size; the changes between them are 92% off (mark 50%), and 13 of 17 go the right way. This missed our marks.", "The crystals' ionisation energies in HSE06, one-shot or self-consistent, against 9 from photoemission on oxides and GaN: 7% off on average (our mark is 10%), and 3 are too large in size; the changes between them are 71% off (mark 50%), and 24 of 27 go the right way. This missed our marks.", "A search with twice the effort, from another seed, found a lower form, by over 0.02 J/m², in 3 of 34 films with an ending or moved ions that keep their phase. The largest gain was 0.09 J/m², or 8% of their mean surface energy.", "The records give the forms so found, but a film with no such start may have missed as much.", "With hydrogen on the faces, the levels depend on which of several nearly tied arrangements is lowest. In 33 of our first 94 watered films with several forms, those within 0.1 eV of each other differed by over 0.5 eV in the vacuum's step, and by up to 1.9 eV, or 30% of an ionisation energy.", "In PBEsol, Quantum ESPRESSO's energies for each area differ from VASP's by 1.1% on average, in 82 of our bare films.", "On average over the 348 of our bare HfO2 films that had both, one-shot HSE06 differs from self-consistent HSE06 by 0.3% in the energy for each area, +0.05 eV (+0.6%) in the ionisation energy and +0.13 eV (+2.5%) in the gap.", "Another code, our DFT code, with its own PAW files, puts the polar, antipolar and tetragonal crystals' r²SCAN+rVV10 energies over the monoclinic's within 2.1 meV per cation of VASP's, and within 3.5%."], "doubts": ["Some of these results are doubtful; see the notes after them."], "thickness_at_the_crystal's_density_nm": 1.57, "r²SCAN+rVV10_phase": "Of the 42 bonds that its middle has as cut, it has broken 0, and it has made 0 new. As vectors they lie 0.11 Å from the crystal's. The coordination there is 6.5. So it keeps its phase. It is only metastable, as another film that was found lies 0.22 eV a cell (18 meV per cation) lower in r²SCAN+rVV10, at the same lattice. Of the 42 bonds that that one's middle has as cut, it has broken 6, and it has made 0 new. As vectors they lie 0.56 Å from the crystal's. The coordination there is 5.8. So it has left its phase, as it was cut. Of the compound's crystals that we calculated, each turned and strained to fit, the nearest to its middle is non-polar orthorhombic (Pbcn), with the atoms a root-mean-square 0.04 Å off, and the next is polar orthorhombic (Pca2₁), at 0.38 Å.", "energies": {"about": "The film's energy over that of its crystal and the gases, for the area of its two faces, so it's their mean. The cell takes up 4 NH3, as free molecules at 0 K.", "surface_energy_J_per_m2": {"r²SCAN+rVV10": 0.617, "r²SCAN": 0.556, "PBEsol": 0.475, "LDA": 0.269, "one-shot HSE06": 0.611, "HSE06": 0.601, "spread_as_percent_of_the_main_value": 56}, "the_compound's_usual_phase": "monoclinic (P2₁/c)", "the_film's_energy_over_that_phase's_crystal_and_the_gases_meV_per_cation": {"r²SCAN+rVV10": 207.0, "r²SCAN": 207.9, "PBEsol": 184.7, "LDA": 119.2, "one-shot HSE06": 232.4, "HSE06": 230.5}, "its_own_crystal's_part_of_that_meV_per_cation": {"r²SCAN+rVV10": 44.8, "r²SCAN": 61.7, "PBEsol": 60.0, "LDA": 48.6, "one-shot HSE06": 71.9, "HSE06": 72.4}, "coverage": "7.92 × (NH3 taken up) per nm²", "energy_of_the_change_from_the_bare_film_eV": {"for": "each (NH3 taken up)", "r²SCAN+rVV10": -1.08, "r²SCAN": -0.903, "PBEsol": -0.913, "LDA": -1.296, "one-shot HSE06": -0.726, "HSE06": -0.728, "methods_agree_on_the_sign": "yes"}}, "r²SCAN+rVV10_stress": {"about": "The film's stress beyond its crystal's, as the mean of its two faces. It's positive where a face would shrink, and x is along the cell's first axis.", "surface_stress_N_per_m": {"xx": 0.02, "yy": -1.76, "xy": -2.29}}, "r²SCAN+rVV10_polarisation": {"cations'_mean_shift_against_the_anions_along_x_y_and_the_normal_A": {"in_the_crystal": [0.0, -0.287, 0.0], "in_the_film's_middle": [0.006, -0.245, 0.0]}, "about_that_shift": "The film's is the crystal's, plus the mean change in each middle cation's offset from the centre of the 8 anions that are its nearest in the unstrained crystal.", "that_shift_in_the_middle_along_the_crystal's_as_percent_of_it": 85}, "levels_eV": {"the_top's_vacuum_over_the_bottom's": {"r²SCAN+rVV10": 0.0, "r²SCAN": 0.0, "PBEsol": 0.0, "LDA": 0.0, "HSE06": 0.0}, "about_the_edges": "Against the vacuum beside each face. The film's own edges are its last filled and first empty levels, wherever in the film they lie. The crystal's edges are those of the bulk, placed by the mean potential at the middle layers' cations, so they leave out surface states and confinement.", "the_film's_own_edges": {"r²SCAN+rVV10": {"top": {"ionisation_energy": 4.39, "electron_affinity": 0.47}, "bottom": {"ionisation_energy": 4.39, "electron_affinity": 0.48}, "gap": 3.91}, "one-shot HSE06": {"top": {"ionisation_energy": 5.13, "electron_affinity": 0.6}, "bottom": {"ionisation_energy": 5.14, "electron_affinity": 0.6}, "gap": 4.54}, "HSE06": {"top": {"ionisation_energy": 5.05, "electron_affinity": 0.61}, "bottom": {"ionisation_energy": 5.05, "electron_affinity": 0.61}, "gap": 4.44}}, "the_crystal's_edges": {"r²SCAN+rVV10": {"top": {"ionisation_energy": 4.27, "electron_affinity": -0.73}, "bottom": {"ionisation_energy": 4.27, "electron_affinity": -0.72}, "gap": 4.99}, "one-shot HSE06": {"top": {"ionisation_energy": 5.02, "electron_affinity": -1.22}, "bottom": {"ionisation_energy": 5.02, "electron_affinity": -1.22}, "gap": 6.24}, "HSE06": {"top": {"ionisation_energy": 4.95, "electron_affinity": -1.2}, "bottom": {"ionisation_energy": 4.95, "electron_affinity": -1.2}, "gap": 6.15}}, "change_in_the_crystal's_ionisation_energy_from_the_bare_film_as_the_faces'_mean": {"r²SCAN+rVV10": -3.77, "one-shot HSE06": -3.78, "HSE06": -3.84, "methods_agree_on_the_sign": "yes"}}, "r²SCAN+rVV10_structure": {"about": "Coordinations are Hoppe's effective ones, with their weighted bond lengths. An anion's charge is Bader's, with its hydrogens'. A face's anions are those down to 1.2 Å under its outer layer of cations.", "space_group_within_0.05_A": "Pc", "its_cut_leaves_two_like_faces": true, "the_crystal": {"coordination": 6.8, "bond_A": 2.131, "bader_charge_e": 2.66, "anions": ["4 O on 3 cations at 2.10 Å, -1.32 e", "4 O on 4 cations at 2.17 Å, -1.34 e"]}, "layers_of_cations_from_the_top": {"coordination": [5.5, 6.0, 6.5, 6.5, 6.0, 5.5], "bond_A": [2.079, 2.1, 2.119, 2.119, 2.1, 2.079], "bader_charge_e": [2.62, 2.65, 2.66, 2.66, 2.65, 2.62]}, "spacings_between_them_A": [2.728, 2.647, 2.631, 2.647, 2.726], "their_changes_from_the_crystal's_percent": [4.4, 1.3, 0.7, 1.3, 4.4], "each_face's_anions_and_any_foreign_ones_inside": {"top": ["2 NH3 on 1 cation at 2.43 Å, +0.02 e", "2 O on 2 cations at 2.04 Å, -1.31 e", "2 O on 3 cations at 2.12 Å, -1.33 e"], "bottom": ["2 NH3 on 1 cation at 2.43 Å, +0.02 e", "2 O on 2 cations at 2.04 Å, -1.31 e", "2 O on 3 cations at 2.12 Å, -1.33 e"]}, "cell_A": [[5.015, 0.0, 0.0], [0.0, 5.038, 0.0], [0.0, 0.0, 33.6]], "fractional_positions": {"H": "0.0653 0.1152 0.7916; 0.4357 0.3732 0.7889; 0.4445 0.6582 0.7629; 0.0626 0.8468 0.7626; 0.8155 0.0547 0.7601; 0.6894 0.4468 0.7590; 0.6897 0.9471 0.2409; 0.8159 0.5551 0.2398; 0.0631 0.3473 0.2374; 0.4449 0.1587 0.2372; 0.4358 0.8740 0.2111; 0.0658 0.6158 0.2084", "N": "0.0186 0.0450 0.7643; 0.4863 0.4591 0.7627; 0.4867 0.9595 0.2373; 0.0191 0.5455 0.2357", "O": "0.5113 0.9600 0.7285; 0.9928 0.5425 0.7243; 0.9671 0.0766 0.6751; 0.4768 0.4657 0.6692; 0.4918 0.9705 0.6491; 0.9466 0.5825 0.6398; 0.0599 0.0910 0.5956; 0.5318 0.4913 0.5847; 0.5315 0.9941 0.5729; 0.0634 0.5946 0.5605; 0.9359 0.0956 0.5175; 0.4659 0.4952 0.5047; 0.4659 0.9952 0.4952; 0.9360 0.5957 0.4824; 0.0635 0.0948 0.4394; 0.5317 0.4944 0.4270; 0.5319 0.9916 0.4153; 0.0601 0.5913 0.4043; 0.9467 0.0829 0.3601; 0.4919 0.4711 0.3508; 0.4770 0.9664 0.3308; 0.9674 0.5770 0.3248; 0.9933 0.0430 0.2757; 0.5117 0.4604 0.2715", "Hf": "0.2542 0.2438 0.7081; 0.7429 0.7522 0.6900; 0.7375 0.2423 0.6235; 0.2608 0.7486 0.6123; 0.2653 0.2447 0.5439; 0.7348 0.7461 0.5343; 0.7348 0.2462 0.4656; 0.2653 0.7448 0.4560; 0.2611 0.2490 0.3876; 0.7377 0.7427 0.3765; 0.7433 0.2527 0.3099; 0.2547 0.7440 0.2919"}}, "notes_on_the_results": {"doubts": ["The first empty level of the film lies so near the vacuum's that it may be a state of the vacuum.", "The bare film that its change counts from is only metastable, 0.06 J/m² over one that has left the phase, in r²SCAN+rVV10.", "No barrier towards the lower film was calculated, so this one may only rest on a shoulder on the way there."]}, "run_times": ["a crystal's r²SCAN+rVV10 relaxation in VASP, with steps from PET-MAD, 6 runs (12 atoms): 264 to 519 s each on 8 vCPUs (AMD EPYC).", "a search of the faces with the learned potential PET-MAD, 5 runs (36 to 52 atoms): 100 to 292 s each on 16 vCPUs (AMD EPYC, Intel Xeon).", "a film's r²SCAN+rVV10 relaxation in VASP, with steps from PET-MAD, 6 runs (36 to 52 atoms): 567 to 988 s each on 16 vCPUs (AMD EPYC, Intel Xeon).", "relaxations with the learned potential PET-MAD, 4 runs (36 to 52 atoms): 35 to 104 s each on 8 vCPUs (AMD EPYC, Intel Xeon).", "a film's single points in VASP, in r²SCAN+rVV10, r²SCAN, PBEsol and the LDA, with Bader's charges by critic2, 2 runs (36 to 52 atoms): 396 to 845 s each on 16 vCPUs (AMD EPYC).", "a film's one-shot HSE06 single point in VASP, after one in r²SCAN+rVV10, 2 runs (36 to 52 atoms): 398 to 428 s each on 16 vCPUs (AMD EPYC, Intel Xeon).", "a film's HSE06 single point in VASP, after one in r²SCAN+rVV10, 2 runs (36 to 52 atoms): 1,683 to 2,060 s each on 32 vCPUs (AMD EPYC).", "a crystal's single points in VASP, in r²SCAN+rVV10, r²SCAN, PBEsol and the LDA, with Bader's charges by critic2, 2 runs (12 atoms): 174 to 257 s each on 8 vCPUs (AMD EPYC).", "a crystal's one-shot HSE06 single point in VASP, after one in r²SCAN+rVV10, 3 runs (12 atoms): 95 to 135 s each on 8 vCPUs (AMD EPYC).", "a crystal's HSE06 single point in VASP, after one in r²SCAN+rVV10 (12 atoms): 544 s on 16 vCPUs (AMD EPYC).", "a crystal's HSE06 single point in VASP, after one in r²SCAN+rVV10, 2 runs (12 atoms): 583 to 599 s each on 32 vCPUs (AMD EPYC).", "a crystal's r²SCAN+rVV10 relaxation in VASP, with steps from PET-MAD, 3 runs (12 to 24 atoms): 415 to 482 s each on 16 vCPUs (AMD EPYC).", "a crystal's single points in VASP, in r²SCAN+rVV10, r²SCAN, PBEsol and the LDA, with Bader's charges by critic2 (12 atoms): 176 s on 16 vCPUs (AMD EPYC).", "a molecule's r²SCAN+rVV10 relaxation in VASP, and its single points in the other functionals (4 atoms): 344 s on 16 vCPUs (Intel Xeon)."]}